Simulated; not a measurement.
{"formula": "Al2O3", "space_group": "R-3c", "property": "a dopant's or impurity's charge states, levels and formation energy", "of": {"defect": "P on Al's site"}, "series": ["Guests on Al's site in Al2O3 (R-3c)", "P on Al's site in different crystals"], "results": {"r²SCAN": {"method": {"name": "r²SCAN supercell at one k-point, searched from several starting structures in PBEsol, with more supplied afterwards, corrected for its size, and set against HSE06's band edges, with the energies of the states that are stable or nearly so from a larger supercell of 190 atoms", "program": "VASP 6.6.1 for the supercells and the alignment of the band edges, and our DFT code for the host's permittivities, gap in HSE06 and competing phases, with our own scripts for the search, the relaxations and the size correction", "known_error": "As it's run here, against 16 measured levels of s and p elements on a site (12 in Si or Ge), this method was 0.09 eV off on average, or 7% of the gap (34% at worst), where guessing mid-gap is 31% off. That passed our mark. It gave no value for 2 more. The tests of the method as it's run here weren't blind: the calculation, and our rules for which values count, were refined after results on those cases had been seen, though nothing was fitted to them. Formation energies were checked only for 8 interstitial 3d metals in Si, and were 0.43 eV (16%) from measured ones on average, and mostly too low.", "formation_energies": "They are VASP's, all lowered by 0.15 eV, which is our DFT code's difference from it on single points at a charge of +2, each with its own elements. That is because VASP's PAW files here are lighter. At a charge of −1 the shifted energy still lies about 0.12 eV below our DFT code's."}, "values": {"host_band_gap_in_HSE06_eV": 8.11, "stable_charges": [2, 0, -1, -2, -6], "further_charges_may_be_stable": true, "transition_levels": [{"charges": "+2/0", "above_valence_band_eV": 4.74, "below_conduction_band_eV": 3.37}, {"charges": "0/-1", "above_valence_band_eV": 6.05, "below_conduction_band_eV": 2.06}, {"charges": "-1/-2", "above_valence_band_eV": 6.4, "below_conduction_band_eV": 1.71}, {"charges": "-2/-6", "above_valence_band_eV": 7.08, "below_conduction_band_eV": 1.03}], "formation_energy_with_fermi_level_at_valence_band_top_eV": {"+2": -4.55, "+1": 0.36, "0": 4.94, "-1": 10.99, "-2": 17.39, "-3": 24.79, "-4": 31.82, "-5": 39.43, "-6": 45.7}, "formation_energy_with_fermi_level_in_mid_gap_eV": 3.56, "growth_for_these_energies": {"favours_the_defect": "most", "chemical_potentials_from_elements_at_0_K_eV": {"P": 0.0, "Al": -2.95}, "in_equilibrium_with": ["elemental P", "solid AlPO₄ from the Materials Project"]}, "unpaired_electrons": {"+2": 0, "0": 0, "-1": 1, "-2": 0, "-6": 0}, "capture_of_a_carrier": {"charge_before": 0, "captures": "hole", "zero_phonon_line_eV": 4.57, "relaxation_energy_eV": 1.64, "mean_phonon_energy_meV": 82, "huang_rhys_factor": 20.1, "classical_barrier_to_nonradiative_capture_eV": 1.31, "emission_peak_if_radiative_eV": 2.93, "emission_width_at_300_K_eV": 0.9}}, "bader_charges": {"method": "Bader's partition of r²SCAN's density in our DFT code, on VASP's structures and spins, in units of e. They are usually much smaller than formal charges.", "by_the_cell's_charge": {"+2": {"guest": 3.73, "atom_that_it_replaces": 2.6, "nearest_neighbours": [{"element": "O", "count": 6, "mean_charge": -1.64, "in_the_perfect_crystal": -1.73}]}, "0": {"guest": 2.16, "atom_that_it_replaces": 2.6, "nearest_neighbours": [{"element": "O", "count": 3, "mean_charge": -1.65, "in_the_perfect_crystal": -1.73}]}, "−1": {"guest": 1.23, "atom_that_it_replaces": 2.6, "nearest_neighbours": [{"element": "O", "count": 3, "mean_charge": -1.61, "in_the_perfect_crystal": -1.73}]}, "−2": {"guest": 0.56, "atom_that_it_replaces": 2.6, "nearest_neighbours": [{"element": "O", "count": 3, "mean_charge": -1.63, "in_the_perfect_crystal": -1.73}]}, "−6": {"guest": -2.31, "atom_that_it_replaces": 2.6, "nearest_neighbours": [{"element": "Al", "count": 4, "mean_charge": 2.54, "in_the_perfect_crystal": 2.6}]}}}, "second_code": {"method": "Our DFT code repeated the stable states in r²SCAN as single points on VASP's structures and spins, with its own PAW files and its own energies of the elements. It then searched each for a lower electronic state, with the spin free and the atoms held. The structures, the band edges, any change in a larger supercell and any hydrogen-like estimate are taken from the first calculation, so those aren't checked.", "levels_above_valence_band": {"(+2/0)": {"VASP_eV": 4.74, "dft_eV": 4.79, "difference_as_percent_of_the_gap": 0.5}, "(0/−1)": {"VASP_eV": 6.05, "dft_eV": 6.08, "difference_as_percent_of_the_gap": 0.5}, "(−1/−2)": {"VASP_eV": 6.4, "dft_eV": 6.35, "difference_as_percent_of_the_gap": -0.6}, "(−2/−6)": {"VASP_eV": 7.08, "dft_eV": 7.03, "difference_as_percent_of_the_gap": -0.6}}, "formation_energy_from_the_elements_in_mid_gap": {"VASP_eV": 6.66, "dft_eV": 6.51, "difference_as_percent": -2.3}, "search_by_charge": {"+2": "It found no state more than 0.05 eV lower.", "0": "It found no state more than 0.05 eV lower.", "−1": "It found no state more than 0.05 eV lower.", "−2": "It found no state more than 0.05 eV lower.", "−6": "It found no state more than 0.05 eV lower."}}, "g0w0": {"method": "Our DFT code ran G₀W₀ from r²SCAN, without spin–orbit coupling, on the host's own cell, with a k-mesh of 3×3×3, and on the defect's closed shells, with the supercell's 80 sites and one k-point. A closed shell's quasiparticle gives the level with the atoms held, and our own code corrects that for the cell's size, taking its charge as a point. VASP's energy of the relaxation that follows is added where an electron leaves, and subtracted where one arrives. A level that takes several electrons at once is the mean of its steps. These levels weren't converged in the cell's size or checked against measurements, and a d or f level can depend strongly on the functional from which G₀W₀ starts.", "host's_gap_eV": 9.68, "levels": {"(+2/0)": {"r²SCAN's_level_as_percent_of_HSE06's_gap": 58, "G₀W₀'s_level_above_its_valence_band_eV": 5.47, "as_percent_of_its_gap": 57, "steps": [{"from_charge": 2, "to_charge": 1, "G₀W₀'s_level_with_the_atoms_held_eV": 8.59, "r²SCAN's_relaxation_energy_eV": 2.75, "change_in_a_larger_supercell_eV": 0.05}, {"from_charge": 0, "to_charge": 1, "G₀W₀'s_level_with_the_atoms_held_eV": 3.46, "r²SCAN's_relaxation_energy_eV": 1.64, "change_in_a_larger_supercell_eV": -0.05}]}, "(0/−1)": {"r²SCAN's_level_as_percent_of_HSE06's_gap": 75, "G₀W₀'s_level_above_its_valence_band_eV": 7.13, "as_percent_of_its_gap": 74, "steps": [{"from_charge": 0, "to_charge": -1, "G₀W₀'s_level_with_the_atoms_held_eV": 10.25, "r²SCAN's_relaxation_energy_eV": 3.08, "change_in_a_larger_supercell_eV": -0.04}]}, "(−1/−2)": {"r²SCAN's_level_as_percent_of_HSE06's_gap": 79, "G₀W₀'s_level_above_its_valence_band_eV": 6.98, "as_percent_of_its_gap": 72, "steps": [{"from_charge": -2, "to_charge": -1, "G₀W₀'s_level_with_the_atoms_held_eV": 5.61, "r²SCAN's_relaxation_energy_eV": 1.47, "change_in_a_larger_supercell_eV": -0.09}]}, "(−2/−6)": {"r²SCAN's_level_as_percent_of_HSE06's_gap": 87, "G₀W₀'s_level_above_its_valence_band_eV": 7.91, "as_percent_of_its_gap": 82, "steps": [{"from_charge": -2, "to_charge": -3, "G₀W₀'s_level_with_the_atoms_held_eV": 10.84, "r²SCAN's_relaxation_energy_eV": 2.4, "change_in_a_larger_supercell_eV": -0.08}, {"from_charge": -4, "to_charge": -3, "G₀W₀'s_level_with_the_atoms_held_eV": 5.39, "r²SCAN's_relaxation_energy_eV": 2.01, "change_in_a_larger_supercell_eV": 0.23}, {"from_charge": -4, "to_charge": -5, "G₀W₀'s_level_with_the_atoms_held_eV": 11.49, "r²SCAN's_relaxation_energy_eV": 3.02, "change_in_a_larger_supercell_eV": 0.26}, {"from_charge": -6, "to_charge": -5, "G₀W₀'s_level_with_the_atoms_held_eV": 5.89, "r²SCAN's_relaxation_energy_eV": 1.26, "change_in_a_larger_supercell_eV": -0.23}]}}}}, "HSE06": {"method": {"name": "HSE06 supercell at one k-point, with the atoms relaxed from where r²SCAN left them after a search in PBEsol, and also from where the other hybrid did, and from the structures that were supplied afterwards, and corrected for its size, with r²SCAN's changes of energy in a larger supercell of 190 atoms", "program": "Our DFT code, after the semilocal runs in VASP 6.6.1, with our own scripts for the search, the relaxations and the size correction", "known_error": "As it's run here, against 18 measured levels of s and p elements on a site (13 in Si or Ge), this method was 0.08 eV off on average, or 9% of the gap (36% at worst), and mostly too high, where guessing mid-gap is 32% off. That passed our mark. The tests of the method as it's run here weren't blind: the calculation, and our rules for which values count, were refined after results on those cases had been seen, though nothing was fitted to them."}, "values": {"host_band_gap_eV": 8.12, "stable_charges": [2, 0, -1, -2, -6], "further_charges_may_be_stable": true, "transition_levels": [{"charges": "+2/0", "above_valence_band_eV": 4.74, "below_conduction_band_eV": 3.38}, {"charges": "0/-1", "above_valence_band_eV": 6.11, "below_conduction_band_eV": 2.01}, {"charges": "-1/-2", "above_valence_band_eV": 6.15, "below_conduction_band_eV": 1.97}, {"charges": "-2/-6", "above_valence_band_eV": 6.93, "below_conduction_band_eV": 1.19}]}}, "DD-RSH-CAM": {"method": {"name": "DD-RSH-CAM supercell at one k-point, with the atoms relaxed from where r²SCAN left them after a search in PBEsol, and also from where the other hybrid did, and from the structures that were supplied afterwards, and corrected for its size, with r²SCAN's changes of energy in a larger supercell of 190 atoms", "program": "Our DFT code, after the semilocal runs in VASP 6.6.1, with our own scripts for the search, the relaxations and the size correction", "known_error": "As it's run here, against 16 measured levels of s and p elements on a site (13 in Si or Ge), this method was 0.10 eV off on average, or 10% of the gap (42% at worst), and mostly too high, where guessing mid-gap is 31% off. That passed our mark. It gave no value for 2 more. The tests of the method as it's run here weren't blind: the calculation, and our rules for which values count, were refined after results on those cases had been seen, though nothing was fitted to them."}, "values": {"host_band_gap_eV": 9.99, "stable_charges": [2, 0, -2, -6], "further_charges_may_be_stable": true, "transition_levels": [{"charges": "+2/0", "above_valence_band_eV": 6.06, "below_conduction_band_eV": 3.93}, {"charges": "0/-2", "above_valence_band_eV": 7.44, "below_conduction_band_eV": 2.55}, {"charges": "-2/-6", "above_valence_band_eV": 8.17, "below_conduction_band_eV": 1.82}]}}}, "agreement": "The functionals r²SCAN, HSE06 and DD-RSH-CAM agree that this defect can turn positive (a donor level) or negative (an acceptor level), but not on its charges: in r²SCAN and HSE06 it is stable at a charge of +2, 0, −1, −2 and −6; in DD-RSH-CAM at +2, 0, −2 and −6. A level counts here however deep it is, and needn't dope the crystal. Further charges may be stable in each. Of the levels that can be compared, (−2/−6) differs most: r²SCAN, HSE06 and DD-RSH-CAM put it 87%, 85% and 82% of the way up their gaps, and differ by 5% of the gap. These results aren't independent: they share the structures that were supplied, the hybrids otherwise start from r²SCAN's structures and spins, or from each other's, and try no other charge, and r²SCAN takes HSE06's band edges.", "formation_energy_from_the_elements_in_mid_gap": {"about": "The guest comes from its element at 0 K, and any atom that it replaces returns to its own, so no compound limits their chemical potentials. The Fermi level is in the middle of HSE06's gap, and each method has its own lowest charge there. The elements have r²SCAN's structures and magnetic orders in each method, but for weak moments and moves worth under 0.05 eV, and any change that r²SCAN found in a larger supercell is added in each. Unless it's noted otherwise, the r²SCAN and rev-vdW-DF2 values are VASP's, shifted by our DFT code's difference from it on single points in r²SCAN. The HSE06 value comes from the same code and supercells as its levels, with no dispersion forces. The rev-vdW-DF2 value comes from single points in VASP on r²SCAN's structures and spins, at each charge within 0.5 eV of the lowest in r²SCAN. HSE06's and rev-vdW-DF2's formation energies haven't been checked against measurements.", "r²SCAN": {"program": "VASP, shifted towards our DFT code", "charge": 2, "energy_eV": 6.51}, "HSE06": {"program": "our DFT code", "charge": 2, "energy_eV": 6.37, "by_charge_with_fermi_level_at_valence_band_top_eV": {"+2": -1.75, "0": 7.73, "−1": 13.84, "−2": 19.99, "−6": 47.73}}, "rev-vdW-DF2": {"program": "VASP, shifted towards our DFT code", "charge": 2, "energy_eV": 6.2}, "agreement": {"on_the_sign": "they agree", "spread_eV": 0.31, "spread_as_percent_of_the_mean_size": 5}}, "explaining_quantities": {"about": "These are for the first supercell, and the charges that came out stable, except those whose energy is only an estimate. Each functional relaxes from the last one's structure, and stops once it's predicted to gain under 8 meV more (16 in r²SCAN, after its first step), so distances may be a few hundredths of an Å off its own minimum, or still the last one's. One k-point can split bonds that should be equal, by as much as 6% for a soft centre in a narrow gap, and so a splitting of that size doesn't show a real distortion. A guest's move off its site may be false too. Orbitals are Kohn–Sham ones at the supercell's one k-point, which misses the band edges, and count from that functional's own valence-band top with no correction for the cell's charge, so they aren't transition levels. The nearest atoms needn't all be bonded.", "host_band_edges_on_r²SCAN's_structure_with_the_mean_potentials_aligned": {"r²SCAN": {"valence_band_top_eV": 0.0, "conduction_band_bottom_eV": 7.15}, "HSE06": {"valence_band_top_eV": -0.88, "conduction_band_bottom_eV": 7.23}}, "host_static_permittivity_in_r²SCAN_principal_values": [9.4, 9.4, 11.4], "r²SCAN": {"moments_and_shares": "within VASP's atomic spheres", "nearest_atoms_of_the_replaced_atom_Å": {"O": [1.86, 1.86, 1.86, 1.97, 1.97, 1.97]}, "by_charge": {"+2": {"nearest_atoms_Å": {"O": [1.69, 1.69, 1.69, 1.8, 1.8, 1.81]}, "guest_off_its_site_Å": 0.09, "largest_move_of_a_host_atom_Å": 0.22, "the_cell's_moment_μB": 0, "highest_filled_orbital": {"eV": -0.19, "percent_on_the_guest": 0}, "lowest_empty_orbital": {"eV": 6.55, "percent_on_the_guest": 39}}, "0": {"nearest_atoms_Å": {"O": [1.72, 1.72, 1.75, 2.39, 2.4, 2.4]}, "guest_off_its_site_Å": 0.26, "largest_move_of_a_host_atom_Å": 0.25, "the_cell's_moment_μB": 0, "highest_filled_orbital": {"eV": 3.2, "percent_on_the_guest": 38}, "lowest_empty_orbital": {"eV": 7.62, "percent_on_the_guest": 34}}, "-1": {"nearest_atoms_Å": {"O": [1.89, 1.9, 1.91, 2.59, 2.59, 2.6]}, "guest_off_its_site_Å": 0.61, "largest_move_of_a_host_atom_Å": 0.23, "the_cell's_moment_μB": 1, "moment_on_the_guest_μB": 0.39, "highest_filled_orbital": {"eV": 3.87, "percent_on_the_guest": 60}, "lowest_empty_orbital": {"eV": 6.04, "percent_on_the_guest": 63}}, "-2": {"nearest_atoms_Å": {"O": [1.93, 1.93, 1.93, 2.8, 2.8], "Al": [2.65]}, "guest_off_its_site_Å": 0.86, "largest_move_of_a_host_atom_Å": 0.34, "the_cell's_moment_μB": 0, "highest_filled_orbital": {"eV": 4.57, "percent_on_the_guest": 59}, "lowest_empty_orbital": {"eV": 7.49, "percent_on_the_guest": 46}}, "-6": {"nearest_atoms_Å": {"Al": [2.14, 2.16, 2.16, 2.28], "O": [2.63, 2.71]}, "guest_off_its_site_Å": 1.54, "largest_move_of_a_host_atom_Å": 2.99, "the_cell's_moment_μB": 0, "highest_filled_orbital": {"eV": 3.22, "percent_on_the_guest": 47}, "lowest_empty_orbital": {"eV": 8.26, "percent_on_the_guest": 1}}}}, "HSE06": {"moments_and_shares": "Hirshfeld's and Voronoi's, in our DFT code", "nearest_atoms_of_the_replaced_atom_Å": {"O": [1.86, 1.86, 1.86, 1.97, 1.97, 1.97]}, "by_charge": {"+2": {"nearest_atoms_Å": {"O": [1.68, 1.68, 1.68, 1.79, 1.79, 1.8]}, "guest_off_its_site_Å": 0.11, "largest_move_of_a_host_atom_Å": 0.23, "the_cell's_moment_μB": 0, "highest_filled_orbital": {"eV": -0.21, "percent_on_the_guest": 0}, "lowest_empty_orbital": {"eV": 7.92, "percent_on_the_guest": 25}}, "0": {"nearest_atoms_Å": {"O": [1.71, 1.71, 1.73, 2.39, 2.39, 2.4]}, "guest_off_its_site_Å": 0.27, "largest_move_of_a_host_atom_Å": 0.24, "the_cell's_moment_μB": 0, "highest_filled_orbital": {"eV": 3.45, "percent_on_the_guest": 38}, "lowest_empty_orbital": {"eV": 8.82, "percent_on_the_guest": 17}}, "-1": {"nearest_atoms_Å": {"O": [1.88, 1.88, 1.89, 2.6, 2.6, 2.61]}, "guest_off_its_site_Å": 0.63, "largest_move_of_a_host_atom_Å": 0.22, "the_cell's_moment_μB": 1, "moment_on_the_guest_μB": 0.6, "highest_filled_orbital": {"eV": 4.06, "percent_on_the_guest": 57}, "lowest_empty_orbital": {"eV": 6.94, "percent_on_the_guest": 57}}, "-2": {"nearest_atoms_Å": {"O": [1.92, 1.92, 1.92, 2.8, 2.8], "Al": [2.66]}, "guest_off_its_site_Å": 0.84, "largest_move_of_a_host_atom_Å": 0.35, "the_cell's_moment_μB": 0, "highest_filled_orbital": {"eV": 4.77, "percent_on_the_guest": 56}, "lowest_empty_orbital": {"eV": 8.67, "percent_on_the_guest": 40}}, "-6": {"nearest_atoms_Å": {"Al": [2.14, 2.16, 2.17, 2.28], "O": [2.63, 2.71]}, "guest_off_its_site_Å": 1.54, "largest_move_of_a_host_atom_Å": 3.0, "the_cell's_moment_μB": 0, "highest_filled_orbital": {"eV": 3.45, "percent_on_the_guest": 48}, "lowest_empty_orbital": {"eV": 9.22, "percent_on_the_guest": 1}}}}, "DD-RSH-CAM": {"moments_and_shares": "Hirshfeld's and Voronoi's, in our DFT code", "nearest_atoms_of_the_replaced_atom_Å": {"O": [1.86, 1.86, 1.86, 1.97, 1.97, 1.97]}, "by_charge": {"+2": {"nearest_atoms_Å": {"O": [1.67, 1.67, 1.67, 1.78, 1.78, 1.78]}, "guest_off_its_site_Å": 0.11, "largest_move_of_a_host_atom_Å": 0.25, "the_cell's_moment_μB": 0, "highest_filled_orbital": {"eV": -0.21, "percent_on_the_guest": 0}, "lowest_empty_orbital": {"eV": 10.33, "percent_on_the_guest": 15}}, "0": {"nearest_atoms_Å": {"O": [1.67, 1.67, 1.68, 2.47, 2.47, 2.47]}, "guest_off_its_site_Å": 0.33, "largest_move_of_a_host_atom_Å": 0.27, "the_cell's_moment_μB": 0, "highest_filled_orbital": {"eV": 3.84, "percent_on_the_guest": 42}, "lowest_empty_orbital": {"eV": 10.89, "percent_on_the_guest": 6}}, "-2": {"nearest_atoms_Å": {"O": [1.92, 1.92, 1.92, 2.78, 2.78], "Al": [2.62]}, "guest_off_its_site_Å": 0.88, "largest_move_of_a_host_atom_Å": 0.35, "the_cell's_moment_μB": 0, "highest_filled_orbital": {"eV": 5.13, "percent_on_the_guest": 57}, "lowest_empty_orbital": {"eV": 10.7, "percent_on_the_guest": 39}}, "-6": {"nearest_atoms_Å": {"Al": [2.16, 2.17, 2.17, 2.28], "O": [2.64, 2.72]}, "guest_off_its_site_Å": 1.55, "largest_move_of_a_host_atom_Å": 3.01, "the_cell's_moment_μB": 0, "highest_filled_orbital": {"eV": 3.89, "percent_on_the_guest": 50}, "lowest_empty_orbital": {"eV": 11.19, "percent_on_the_guest": 1}}}}}, "structure": {"host": {"relaxed_in": "r²SCAN", "relaxed_by": "our DFT code", "cell": {"a": 4.759, "c": 12.996}, "sites": [["Al", "12c", 0, 0, 0.1481], ["O", "18e", 0.3064, 0, 0.25]], "starting_structure": "a measured one from the Crystallography Open Database"}, "defect_in_r²SCAN": {"supercell_vectors_Å": [[-4.759, -8.244, 0.0], [-9.519, 0.0, 0.0], [-4.759, -2.748, -8.664]], "the_16_nearest_atoms_from_the_guest_by_charge_Å": {"+2": [["O", 0.69, -1.3, -0.82], ["O", 0.79, 1.25, -0.82], ["O", -1.48, 0.06, -0.82], ["O", -0.69, 1.18, 1.17], ["O", 1.37, 0.01, 1.17], ["O", -0.68, -1.19, 1.17], ["Al", 0.0, 0.0, 2.67], ["Al", 0.0, -2.79, 0.39], ["Al", -2.41, 1.4, 0.39], ["Al", 2.42, 1.4, 0.39], ["O", -1.44, -2.75, -0.93], ["O", 3.1, 0.14, -0.93], ["O", -1.66, 2.62, -0.93], ["Al", -2.37, -1.4, -1.78], ["Al", 2.39, -1.35, -1.78], ["Al", -0.03, 2.75, -1.78]], "0": [["O", 0.86, 1.31, -0.7], ["O", 0.7, -1.41, -0.7], ["O", -1.6, 0.1, -0.7], ["O", 1.61, 0.06, 1.76], ["O", -0.87, 1.37, 1.76], ["O", -0.76, -1.44, 1.77], ["Al", -0.01, 0.0, 2.78], ["Al", 2.41, 1.34, 0.81], ["Al", -2.38, 1.41, 0.8], ["Al", -0.05, -2.76, 0.81], ["Al", 2.42, -1.37, -1.48], ["Al", -0.04, 2.78, -1.48], ["O", 3.09, 0.11, -0.58], ["Al", -2.4, -1.42, -1.47], ["O", -1.46, -2.74, -0.57], ["O", -1.65, 2.63, -0.57]], "-1": [["O", -1.87, 0.11, -0.26], ["O", 0.84, -1.68, -0.26], ["O", 1.04, 1.58, -0.26], ["O", -0.76, -1.39, 2.05], ["O", -0.82, 1.35, 2.05], ["O", 1.58, 0.04, 2.06], ["O", -0.92, -1.38, -2.38], ["O", -0.73, 1.49, -2.38], ["O", 1.67, -0.11, -2.38], ["Al", 0.0, -2.72, 1.13], ["Al", -2.35, 1.36, 1.13], ["Al", 2.36, 1.36, 1.13], ["Al", -2.42, -1.41, -1.11], ["Al", 2.44, -1.39, -1.11], ["Al", 0.0, 2.81, -1.11], ["Al", 0.0, 0.0, 3.07]], "-2": [["O", -1.93, 0.11, -0.03], ["O", 0.87, -1.73, -0.03], ["O", 1.06, 1.61, -0.03], ["Al", 0.0, 0.0, -2.65], ["O", -0.97, -1.48, -2.17], ["O", 1.77, -0.11, -2.17], ["O", -0.8, 1.58, -2.17], ["O", -0.82, 1.36, 2.33], ["O", 1.59, 0.03, 2.33], ["O", -0.77, -1.39, 2.33], ["Al", -2.43, -1.42, -0.86], ["Al", 2.45, -1.4, -0.86], ["Al", -0.01, 2.82, -0.86], ["Al", 0.0, -2.69, 1.38], ["Al", 2.33, 1.34, 1.38], ["Al", -2.33, 1.35, 1.39]], "-6": [["Al", -1.02, -1.51, -1.14], ["Al", 1.51, -0.01, -1.55], ["Al", -0.93, 1.51, 1.23], ["Al", -0.97, 1.4, -1.52], ["O", 0.7, -1.38, 2.12], ["O", -1.94, 0.05, 1.9], ["O", 0.54, 1.48, 2.25], ["O", 2.22, -1.56, -0.49], ["O", -0.17, 2.79, -0.21], ["O", 0.51, -1.38, -2.43], ["O", -2.41, 1.53, -0.24], ["O", -0.01, -2.87, -0.32], ["O", 0.77, 1.53, -2.36], ["O", 2.53, 1.41, -0.43], ["O", -1.74, -0.04, -2.44], ["O", -2.66, -1.54, -0.27]]}}}, "notes": {"on all the methods": ["Charges from +2 to −6 were calculated, in a supercell of 80 atoms whose images lie 9.5 Å apart. There, at one mean-value k-point, away from Γ, VASP relaxed 113 defect structures with PBEsol, and then, with r²SCAN, the best at each charge that the defect held. A relaxation stops, often at its first step in the second functional, once it is predicted to gain under 4 meV more in the first or 8 meV in the second (16 after its first step), and that gain is counted. One that runs out of steps may have up to 50 meV left. The size correction (after Kumagai and Oba) uses a static permittivity of 9.4 to 11.4 by axis. Of the structures in PBEsol, 60 began from random distortions, at charges of +2, +1, 0, −1, −2, −3 and −4. Where PBEsol left other forms near the best there, the lowest few were relaxed in r²SCAN too. Last, 16 in PBEsol began from the best structure of a nearby charge. That stage, with its finds carried to nearby charges, lowered the first supercell's own state by 0.07 eV at −4. After all that, three more structures were supplied, since other runs of ours suggested a lower state or a further stable charge. At −4 and −6 there were two from a separate search of ours for the same defect, in r²SCAN and HSE06, whose moves of the atoms were copied from a wider supercell. At −5 there was one that we had relaxed from the structure that was supplied at the next charge. Each was relaxed in r²SCAN in the first supercell and, if it was sound there, in the larger one, which decides. That lowered r²SCAN's own state by 0.21 eV at −4. At −5 and −6 it gave the only state that the defect holds by itself in r²SCAN. This study's search in PBEsol hadn't reached −5 and −6.", "Only the nearest neighbours are listed, so longer bonds may be left out.", "Every value leaves out spin–orbit coupling, which in r²SCAN hardly changes the host's gap.", "The host was relaxed with its symmetry kept. On a coarser k-mesh that both codes took, VASP's gap with the supercell's PAW files differs from our DFT code's in HSE06 by −0.025 eV (−0.3%), and in DD-RSH-CAM by −0.117 eV (−1.2%). The conduction-band bottom is set by our DFT code's gap, so depths below it from VASP's cells would change by as much against VASP's own.", "DD-RSH-CAM's share of exact exchange comes from the electronic permittivity in r²SCAN, and wasn't made self-consistent. Fitted to the screening in the random-phase approximation on r²SCAN's bands, its inverse range is 1.56 Å⁻¹.", "The search can still miss a lower structure. In 91 settled defects of a random sample, twelve further random starting structures at each charge that they held lowered the least energy at some Fermi level by over 0.1 eV in 11, in r²SCAN's first supercell. The median of those falls was 0.4 eV (17% of the gap), and the largest 1.9 eV. Counting unstable charges too, 27 of 424 states fell by over 0.1 eV. This record's values include no such further random structures.", "At a charge of −4, the stage with random starts replaced the search's earlier state, for a gain of under 0.5 eV. That earlier state didn't go on to any larger supercell or hybrid, where it could be the lower. ", "To scale any error here, 0.1 eV is 1.2% of this crystal's gap in HSE06. The tests and other runs of ours that the methods' notes cite mostly used earlier builds of the programs."], "on r²SCAN": ["Aligned by the mean electrostatic potential, HSE06's valence-band top lies 0.88 eV below r²SCAN's, and its conduction-band bottom 0.07 eV above r²SCAN's, whose gap is 7.15 eV with the supercell's settings. Unless it is said below, a deep level stays put while those edges move, so its depth changes by that edge's shift.", "With r²SCAN, VASP also relaxed the states that are stable or nearly so in a larger supercell, of 190 atoms whose images lie 12.7 Å apart, and corrected them likewise. That changed their energies by −0.03 eV at +2, +0.02 eV at +1, −0.02 eV at 0, −0.07 eV at −1, −0.16 eV at −2, −0.24 eV at −3, −0.02 eV at −4, +0.25 eV at −5 and +0.01 eV at −6. The results include those changes, while the structures and the relaxation that follows a capture are the first cell's. Any other charge takes the change of the nearest one that was repeated. Counting from the valence-band top, the first cell alone gave (+2/0) at 4.74 eV; (0/−1) at 6.09 eV; (−1/−2) at 6.50 eV; (−2/−6) at 7.03 eV.", "The level (+2/0) takes more than one electron at once (negative U), and there the charge +1 lies 0.17 eV higher. The level (−2/−6) takes more than one electron at once (negative U), and there the charge −3 lies 0.33 eV higher, −4 lies 0.27 eV higher and −5 lies 0.81 eV higher.", "At a charge of +2, it has 6 O at 1.69 to 1.81 Å, where Al had 6 O at 1.86 to 1.97 Å. At a charge of 0, it has 3 O at 1.72 to 1.75 Å, where Al had 6 O at 1.86 to 1.97 Å (of which 3 O are now 2.40 Å away), and lies 0.3 Å off the site. At a charge of −1, with one unpaired electron and 64% of the atoms' spin on one P, it has 3 O at 1.90 Å, where Al had 6 O at 1.86 to 1.97 Å (of which 3 O are now 2.59 Å away), and lies 0.6 Å off the site. At a charge of −2, it has 3 O at 1.93 Å, where Al had 6 O at 1.86 to 1.97 Å (of which 3 O are now 2.82 Å away), and lies 0.9 Å off the site. At a charge of −6, it has 4 Al at 2.14 to 2.28 Å, where Al had 6 O at 1.86 to 1.97 Å (of which 6 O are now 2.63 to 4.25 Å away), and lies 1.5 Å off the site, and 2 O atoms have moved 2.4 to 3.0 Å off their sites.", "At a charge of −4 it or the atoms near it can rearrange, but the best such structure that was found misses being stable by 0.27 eV where it comes nearest: it has 1 O at 1.61 Å, where Al had 6 O at 1.86 to 1.97 Å (of which 5 O are now 2.59 to 3.43 Å away), and lies 1.4 Å off the site, and one Al atom has moved 1.6 Å towards the defect's site.", "At a charge of 0 the defect can capture a hole from the valence-band top, which frees 4.57 eV. The atoms then move, by 1.5 amu^½ Å in mass-weighted distance, and give 1.64 eV to phonons, so the emission peaks at 2.93 eV. Of that relaxation, 0.49 eV is the correction for the cell's size, mostly for the ions' polarisation beyond it. The motion and its forces are only those within the cell. By the forces that set off that motion, the phonons' mean energy is 82 meV, and so the Huang–Rhys factor is 20. That makes the band 0.86 eV wide at half its height in the cold, and 0.90 eV at 300 K. The two states' parabolas cross 1.3 eV up, which is the classical barrier to capture without light. Any error in HSE06's gap passes into these energies. This capture is at the level (+1/0), 4.57 eV above the valence-band top and 3.54 eV below the conduction-band bottom. That isn't among the levels above, since the state at a charge of +1 misses being stable by 0.17 eV where it comes nearest. In that state, with one unpaired electron and 47% of the atoms' spin on one P, it has 3 O at 1.63 Å, where Al had 6 O at 1.86 to 1.97 Å (of which 3 O are now 2.24 Å away). Stiff modes rule the phonons' mean energy, so the Huang–Rhys factor is a lower bound. The hole is taken from its band's edge, though by this method it first traps itself in this crystal, by 0.80 eV, which would lower the zero-phonon line by as much. In our tests of an earlier version of this method in GaN, emission peaks were 0.15 to 0.9 eV too low, or 4 to 26% of its gap.", "At a charge of −6 the correction for the cell's size is 5.7 eV. It takes the charge as a point, and hasn't been tested here at so high a charge, so what rests on that state is less sure than usual. The study stops at a charge of −6, though the defect may have room for more electrons. So a level may be missing, and the formation energy too high where the Fermi level is high.", "O₂ is taken as no richer than at 1000 K and 1 bar, and all else is at 0 K. With the Fermi level less than 2.27 eV above the valence-band top, or less than 0.49 eV below the conduction-band bottom, its energy is below zero, so it would form until it had pushed the Fermi level back.", "The size correction reaches 5.7 eV in the first supercell, so the energy at a charge of −3, −4, −5 and −6 is less sure. HSE06 often makes so wide a gap too narrow, by a few tenths of an eV or, in the widest, by over 2 eV, so levels may lie further from one edge or both than is given, and one just inside the true gap may be missed. The edges' error also passes into the formation energies of charged states, and of those with a shallow or localised carrier.", "The chemical potentials rest on energies at 0 K in r²SCAN, by our DFT code, of the elements, the host and any competing phases, each relaxed within its symmetry and searched for lower magnetic states in small cells. Those phases were picked from lists of known and predicted crystals by earlier calculations and learned potentials' estimates, so one may have been missed. Unmeasured cells that seem to be only the host with a little of the guest weren't counted."], "on HSE06": ["Our DFT code then relaxed the perfect cell and eleven of the defect's structures in HSE06, on the same lattice. The perfect cell's atoms hardly moved. The valence-band top and the gap of 8.12 eV are HSE06's by our DFT code for the crystal's own cell, whose atoms were relaxed likewise, but on a k-mesh and with its symmetry kept. That widened the gap by 0.01 eV.", "At each structure's end our DFT code searched for a lower electronic state, with the net spin free. The atoms were held in that search, so it can miss a state that is lower only once they have moved. For the states that count it found none more than 0.03 eV lower.", "At a charge of −3 the defect was also relaxed from the structure and spin that it has in DD-RSH-CAM, which gave the state that counts, whose gain on relaxing is from there. Last, this hybrid relaxed the defect straight from each supplied structure. At −4, −5 and −6 that gave the state that counts, whose gain on relaxing is from there.", "With r²SCAN, VASP also relaxed the states that are stable or nearly so in a larger supercell, of 190 atoms whose images lie 12.7 Å apart, and corrected them likewise. That changed their energies by −0.03 eV at +2, +0.02 eV at +1, −0.02 eV at 0, −0.07 eV at −1, −0.16 eV at −2, −0.24 eV at −3, −0.02 eV at −4, +0.25 eV at −5 and +0.01 eV at −6. HSE06 wasn't run in that cell, and its energies at those charges are given the same changes. Any other charge takes the change of the nearest one that was repeated.", "As the Fermi level rises through the gap, the defect's charge goes from +2 to 0, then −1, then −2, then −6. (+2/0) lies 4.74 eV above the valence-band top and 3.38 eV below the conduction-band bottom. It takes more than one electron at once (negative U), and there the charge +1 lies 0.37 eV higher. (0/−1) lies 6.11 eV above the valence-band top and 2.01 eV below the conduction-band bottom. (−1/−2) lies 6.15 eV above the valence-band top and 1.97 eV below the conduction-band bottom. (−2/−6) lies 6.93 eV above the valence-band top and 1.19 eV below the conduction-band bottom. It takes more than one electron at once (negative U), and there the charge −3 lies 0.28 eV higher, −4 lies 0.24 eV higher and −5 lies 0.91 eV higher.", "Counting from the valence-band top, the study from r²SCAN's energies, in HSE06's gap of 8.11 eV on r²SCAN's structure, has (+2/0) at 4.74 eV; (0/−1) at 6.05 eV; (−1/−2) at 6.40 eV; (−2/−6) at 7.08 eV.", "At a charge of +2, it has 6 O at 1.68 to 1.80 Å, where Al had 6 O at 1.86 to 1.97 Å. At a charge of 0, it has 3 O at 1.72 Å, where Al had 6 O at 1.86 to 1.97 Å (of which 3 O are now 2.39 Å away), and lies 0.3 Å off the site. At a charge of −1, with one unpaired electron and 61% of the atoms' spin on one P, it has 3 O at 1.88 Å, where Al had 6 O at 1.86 to 1.97 Å (of which 3 O are now 2.60 Å away), and lies 0.6 Å off the site. At a charge of −2, it has 3 O at 1.92 Å, where Al had 6 O at 1.86 to 1.97 Å (of which 3 O are now 2.80 Å away), and lies 0.8 Å off the site. At a charge of −6, it has 4 Al at 2.14 to 2.28 Å, where Al had 6 O at 1.86 to 1.97 Å (of which 6 O are now 2.63 to 4.24 Å away), and lies 1.5 Å off the site, and 2 O atoms have moved 2.4 to 3.0 Å off their sites.", "At a charge of −4 it can rearrange, but the best such structure that was found misses being stable by 0.24 eV where it comes nearest: it has 1 O at 1.61 Å, where Al had 6 O at 1.86 to 1.97 Å (of which 5 O are now 2.59 to 3.42 Å away), and lies 1.4 Å off the site, and one Al atom has moved 1.6 Å towards the defect's site.", "The defect's own relaxation in HSE06 gained 0.01 eV at +2, 0.01 eV at +1, 0.01 eV at 0, 0.01 eV at −1, 0.01 eV at −2, 0.04 eV at −3, 0.54 eV at −4, 0.01 eV at −5 and 1.88 eV at −6.", "The following capture's numbers are only for information, and aren't settled, since one of its two states isn't counted as stable. At a charge of 0 the defect can capture a hole from the valence-band top, which frees 4.37 eV. The atoms then move, by 1.5 amu^½ Å in mass-weighted distance, and give 1.64 eV to phonons, so the emission peaks at 2.73 eV. Of that relaxation, 0.49 eV is the correction for the cell's size, mostly for the ions' polarisation beyond it. The motion and its forces are only those within the cell. By the forces that set off that motion, the phonons' mean energy is 84 meV, and so the Huang–Rhys factor is 19. That makes the band 0.88 eV wide at half its height in the cold, and 0.91 eV at 300 K. The two states' parabolas cross 1.1 eV up, which is the classical barrier to capture without light. Any error in HSE06's gap passes into these energies. This capture is at the level (+1/0), 4.37 eV above the valence-band top and 3.75 eV below the conduction-band bottom. That isn't among the levels above, since the state at a charge of +1 misses being stable by 0.37 eV where it comes nearest. In that state, with one unpaired electron and 42% of the atoms' spin on one P, it has 3 O at 1.63 Å, where Al had 6 O at 1.86 to 1.97 Å (of which 3 O are now 2.24 Å away).", "At a charge of −6 the correction for the cell's size is 6.0 eV. It takes the charge as a point, and hasn't been tested here at so high a charge, so what rests on that state is less sure than usual. The study stops at a charge of −6, though the defect may have room for more electrons. So a level may be missing where the Fermi level is high.", "The charge −1 is stable by only 0.02 eV, which is within this method's error, so it may not be stable at all. HSE06 often makes so wide a gap too narrow, by a few tenths of an eV or, in the widest, by over 2 eV, so levels may lie further from one edge or both than is given, and one just inside the true gap may be missed."], "on DD-RSH-CAM": ["Our DFT code then relaxed the perfect cell and eleven of the defect's structures in DD-RSH-CAM, on the same lattice. The perfect cell's atoms hardly moved. The valence-band top and the gap of 9.99 eV are DD-RSH-CAM's by our DFT code for the crystal's own cell, whose atoms were relaxed likewise, but on a k-mesh and with its symmetry kept. That widened the gap by 0.01 eV. DD-RSH-CAM's share of exact exchange falls from 100% at short range to 32% at long range, which is the inverse of the crystal's electronic permittivity, and is half way between at 0.3 Å.", "At each structure's end our DFT code searched for a lower electronic state, with the net spin free. The atoms were held in that search, so it can miss a state that is lower only once they have moved. For the states that count it found none more than 0.03 eV lower.", "At a charge of −3 the defect was also relaxed from the structure and spin that it has in HSE06, which gave no clearly lower state that it holds tightly. Last, this hybrid relaxed the defect straight from each supplied structure. At −4, −5 and −6 that gave the state that counts, whose gain on relaxing is from there.", "With r²SCAN, VASP also relaxed the states that are stable or nearly so in a larger supercell, of 190 atoms whose images lie 12.7 Å apart, and corrected them likewise. That changed their energies by −0.03 eV at +2, +0.02 eV at +1, −0.02 eV at 0, −0.07 eV at −1, −0.16 eV at −2, −0.24 eV at −3, −0.02 eV at −4, +0.25 eV at −5 and +0.01 eV at −6. DD-RSH-CAM wasn't run in that cell, and its energies at those charges are given the same changes. Any other charge takes the change of the nearest one that was repeated.", "As the Fermi level rises through the gap, the defect's charge goes from +2 to 0, then −2, then −6. (+2/0) lies 6.06 eV above the valence-band top and 3.93 eV below the conduction-band bottom. It takes more than one electron at once (negative U), and there the charge +1 lies 0.38 eV higher. (0/−2) lies 7.44 eV above the valence-band top and 2.55 eV below the conduction-band bottom. It takes more than one electron at once, but there the charge −1 lies 0.07 eV higher, so near that a negative U isn't shown. (−2/−6) lies 8.17 eV above the valence-band top and 1.82 eV below the conduction-band bottom. It takes more than one electron at once (negative U), and there the charge −3 lies 0.14 eV higher, −4 lies 0.07 eV higher and −5 lies 0.86 eV higher.", "Counting from the valence-band top, the study from r²SCAN's energies, in HSE06's gap of 8.1 eV, has (+2/0) at 4.74 eV; (0/−1) at 6.05 eV; (−1/−2) at 6.40 eV; (−2/−6) at 7.08 eV. That puts (+2/0) 3.37 eV, (0/−1) 2.06 eV, (−1/−2) 1.71 eV and (−2/−6) 1.03 eV below HSE06's conduction-band bottom.", "At a charge of +2, it has 6 O at 1.67 to 1.78 Å, where Al had 6 O at 1.86 to 1.97 Å. At a charge of 0, it has 3 O at 1.67 Å, where Al had 6 O at 1.86 to 1.97 Å (of which 3 O are now 2.47 Å away), and lies 0.3 Å off the site. At a charge of −2, it has 3 O at 1.92 Å, where Al had 6 O at 1.86 to 1.97 Å (of which 3 O are now 2.84 Å away), and lies 0.9 Å off the site. At a charge of −6, it has 4 Al at 2.16 to 2.28 Å, where Al had 6 O at 1.86 to 1.97 Å (of which 6 O are now 2.64 to 4.25 Å away), and lies 1.5 Å off the site, and 2 O atoms have moved 2.4 to 3.0 Å off their sites.", "At a charge of −4 it can rearrange, but the best such structure that was found misses being stable by 0.07 eV where it comes nearest: it has 1 O at 1.59 Å, where Al had 6 O at 1.86 to 1.97 Å (of which 5 O are now 2.62 to 3.46 Å away), and lies 1.4 Å off the site, and one Al atom has moved 1.6 Å towards the defect's site.", "The defect's own relaxation in DD-RSH-CAM gained 0.04 eV at +2, 0.05 eV at +1, 0.11 eV at 0, 0.03 eV at −1, 0.03 eV at −2, 0.10 eV at −3, 0.60 eV at −4, 0.09 eV at −5 and 1.98 eV at −6.", "The following capture's numbers are only for information, and aren't settled, since one of its two states isn't counted as stable. At a charge of 0 the defect can capture a hole from the valence-band top, which frees 5.67 eV. The atoms then move, by 1.6 amu^½ Å in mass-weighted distance, and give 1.78 eV to phonons, so the emission peaks at 3.89 eV. Of that relaxation, 0.52 eV is the correction for the cell's size, mostly for the ions' polarisation beyond it. The motion and its forces are only those within the cell. By the forces that set off that motion, the phonons' mean energy is 88 meV, and so the Huang–Rhys factor is 20. That makes the band 0.93 eV wide at half its height in the cold, and 0.96 eV at 300 K. The two states' parabolas cross 2.1 eV up, which is the classical barrier to capture without light. Any error in DD-RSH-CAM's gap passes into these energies. This capture is at the level (+1/0), 5.67 eV above the valence-band top and 4.32 eV below the conduction-band bottom. That isn't among the levels above, since the state at a charge of +1 misses being stable by 0.38 eV where it comes nearest. In that state, with one unpaired electron and 44% of the atoms' spin on one P, it has 3 O at 1.60 Å, where Al had 6 O at 1.86 to 1.97 Å (of which 3 O are now 2.28 Å away), and lies 0.3 Å off the site.", "At a charge of −6 the correction for the cell's size is 6.0 eV. It takes the charge as a point, and hasn't been tested here at so high a charge, so what rests on that state is less sure than usual. The study stops at a charge of −6, though the defect may have room for more electrons. So a level may be missing where the Fermi level is high.", "In our tests on oxides of Zn, Cd or main-group metals, DD-RSH-CAM's gap was usually wider than the measured one, in nine of them by 0.7 eV on average. So this gap may be too wide, and levels may lie nearer one edge or both than is given."]}, "run_times": ["HSE06 single point, with a search for lower states, in our DFT code (80 atoms): 145 s on 8 vCPUs (AMD EPYC).", "HSE06 relaxation, with a search for lower states, in our DFT code, 8 runs (80 atoms): 60 to 584 s each on 8 vCPUs (AMD EPYC, Intel Xeon).", "HSE06 band edges of the host in our DFT code (10 atoms): 10 s on 16 vCPUs (AMD EPYC).", "HSE06 relaxation of the host's own cell in our DFT code (10 atoms): 27 s on 8 vCPUs (Intel Xeon).", "HSE06 band edges of the host in our DFT code (10 atoms): 23 s on 8 vCPUs (AMD EPYC).", "DD-RSH-CAM single point, with a search for lower states, in our DFT code (80 atoms): 190 s on 8 vCPUs (AMD EPYC).", "DD-RSH-CAM relaxation, with a search for lower states, in our DFT code, 8 runs (80 atoms): 142 to 928 s each on 8 vCPUs (AMD EPYC, Intel Xeon).", "DD-RSH-CAM band edges of the host in our DFT code (10 atoms): 16 s on 16 vCPUs (AMD EPYC).", "DD-RSH-CAM relaxation of the host's own cell in our DFT code (10 atoms): 128 s on 8 vCPUs (Intel Xeon).", "DD-RSH-CAM band edges of the host in our DFT code (10 atoms): 110 s on 8 vCPUs (Intel Xeon).", "HSE06 relaxation, with a search for lower states, in our DFT code (80 atoms): 30 s on one H200.", "HSE06 relaxation, with a search for lower states, in our DFT code, 4 runs (80 atoms): 15 to 22 s each on one H100.", "HSE06 single point, with a search for lower states, in our DFT code (80 atoms): 14 s on one H200.", "DD-RSH-CAM relaxation, with a search for lower states, in our DFT code (80 atoms): 25 s on one H200.", "DD-RSH-CAM relaxation, with a search for lower states, in our DFT code, 4 runs (80 atoms): 20 to 29 s each on one H100.", "DD-RSH-CAM single point, with a search for lower states, in our DFT code (80 atoms): 24 s on one H200.", "HSE06 single point of a reference in our DFT code, 2 runs (1 to 4 atoms): 11 to 20 s each on 8 vCPUs (AMD EPYC).", "r²SCAN single point, with a search for lower states, in our DFT code, 6 runs (80 atoms): 42 to 107 s each on 8 vCPUs (AMD EPYC, AMD EPYC 9755, Intel Xeon).", "r²SCAN single point of a reference in our DFT code, 2 runs (1 to 4 atoms): 3 s each on 8 vCPUs (AMD EPYC).", "G₀W₀ of the host in our DFT code (10 atoms): 29 s on 16 vCPUs (Intel Xeon).", "G₀W₀ of a doped supercell in our DFT code, 5 runs (80 atoms): 73 to 131 s each on 16 vCPUs (AMD EPYC)."]}